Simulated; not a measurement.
{"material": "Ti₂Pd on H-terminated diamond(001)", "family": "contacts to diamond", "design": {"semiconductor": "diamond", "face": "(001)", "contact": "Ti2Pd", "termination": "H"}, "name": "Ti₂Pd on H-terminated diamond(001)", "semiconductor": "diamond", "semiconductor_face": "(001)", "contact": "Ti2Pd", "contact_structure": "relaxed from COD 1522585", "contact_space_group": "I4/mmm", "spin": "none, so any magnetic order is left out", "terminating_element": "H", "segregated_element": null, "method": "Periodic cells of alternating semiconductor and contact, each with two interfaces and its own orientation of the contact, which takes the strain. The learned potential PET-MAD chose each cell's endings and arrangement. Our DFT code then relaxed all but the semiconductor's middle in r²SCAN (PAW, 480 eV). A barrier joins r²SCAN's Fermi level to the bulk's HSE06 band edges through the electrostatic potential in that middle, with spin–orbit coupling in the valence edge. It and the interface energy are means of the cell's two interfaces. The interface energy is against the bulk semiconductor and the strained contact, whose strain energy is the learned potential's, at the chemical potentials given, which are in the middle of any range that is left free, and against the pure element for any added atoms. That with no reservoir has each cell at the potentials that favour it least, of those that the two crystals allow. A relaxation has settled once its forces are under 0.12 eV/Å and the next step promises under 0.03 eV, or once they are under 0.35 eV/Å and two steps have gained under 0.03 eV.", "check_against_measurements": {"summary": "This method failed its comparison with measurements on such contacts. Against published hole barriers of 38 contacts on bare or terminated diamond, it was 0.62 eV off (root mean square), and 0.31 eV too high on average. The difference between two contacts or terminations was 0.66 eV off, which ties with the 0.67 eV of predicting none. Compounds and interface energies are unchecked. That comparison came before terminated faces were made to keep their order, and a rerun of most of those cases was no better. The calculated gap is 5.30 eV, against a measured 5.47 (as quoted by Baumann and Nemanich, Journal of Applied Physics 83, 2072, 1998). So these values are this method's, and aren't known to be a real contact's.", "properties": {}}, "notes": ["with one cell, the barrier is that of the arrangement found, and another search could give a different one", "every interface is clean and at 0 K; the search lets the outer 3 to 4 Å of each crystal mix, which for a reactive metal can take up most or all of the contact, as that may be only 11 Å thick", "the search is short and can miss the lowest arrangement, and the barriers have no image lowering or band bending", "the k-mesh is shifted to leave out the zone's centre, so states at a band's very edge aren't sampled; a negative barrier means that the Fermi level lies in the band, and its size is rough", "VASP supplied the band edges' small steps from the k-mesh to the true extrema, and the spin–orbit shift", "each face has one terminating atom for each of its outer atoms, and the search favoured arrangements that keep that layer on it under the contact"], "electron_barrier_eV": 4.53, "hole_barrier_eV": 0.77, "hse06_band_gap_eV": 5.3, "interface_energy_J_per_m2": 1.55, "interface_energy_with_no_reservoir_J_per_m2": 2.1, "values_are": "means over the cells", "cells_without_a_result": 0, "barrier_standard_error_eV": 0.14, "barrier_standard_error_is": "from the 0.14 eV by which such a contact's cells usually scatter", "chemical_potentials_against_the_elements_eV": {"C": 0.0, "Ti": -0.35, "Pd": -0.7}, "cells": [{"contact_face": "(001)", "contact_strains_percent": [2.7, 2.7], "area_angstrom2": 50.7, "formula": "C176H16Pd20Ti30", "electron_barrier_eV": 4.53, "hole_barrier_eV": 0.77, "interface_energy_J_per_m2": 1.55, "k_mesh": [4, 4, 1], "largest_force_eV_per_angstrom": 0.333, "relaxation_settled": true, "thickest_mixed_layer_angstrom": 0.0, "contact_atoms": 50, "contact_atoms_over_3.6_angstrom_from_the_semiconductors": 45, "structure_from_the_learned_potential": {"lattice_angstrom": [[5.035, 5.035, 0.0], [-5.035, 5.035, 0.0], [-2.041, -1.425, 39.379]], "species": ["Ti", "Ti", "Ti", "Ti", "Ti", "Ti", "Ti", "Ti", "Ti", "Ti", "Pd", "Pd", "Pd", "Pd", "Pd", "H", "H", "H", "H", "H", "H", "H", "H", "C", "C", "C", "C", "C", "C", "C", "C", "C", "C", "C", "C", "C", "C", "C", "C", "C", "C", "C", "C", "C", "C", "C", "C", "C", "C", "C", "C", "C", "C", "C", "C", "C", "C", "C", "C", "C", "C", "C", "C", "C", "C", "C", "C", "C", "C", "C", "C", "C", "C", "C", "C", "C", "C", "C", "C", "C", "C", "C", "C", "C", "C", "C", "C", "C", "C", "C", "C", "C", "C", "C", "C", "C", "C", "C", "C", "C", "C", "C", "C", "C", "C", "C", "C", "C", "C", "C", "C", "C", "C", "C", "C", "C", "C", "C", "C", "C", "C", "C", "C", "C", "C", "C", "C", "C", "C", "C", "C", "C", "C", "C", "C", "C", "C", "C", "C", "C", "C", "C", "C", "C", "C", "C", "C", "C", "C", "C", "C", "C", "C", "C", "C", "C", "C", "C", "C", "C", "C", "C", "C", "C", "C", "C", "C", "C", "C", "C", "C", "C", "C", "C", "C", "C", "C", "C", "C", "C", "C", "C", "C", "C", "C", "C", "C", "C", "C", "C", "C", "C", "C", "C", "C", "C", "C", "C", "C", "H", "H", "H", "H", "H", "H", "H", "H", "Pd", "Pd", "Pd", "Pd", "Pd", "Ti", "Ti", "Ti", "Ti", "Ti", "Ti", "Ti", "Ti", "Ti", "Ti", "Pd", "Pd", "Pd", "Pd", "Pd", "Ti", "Ti", "Ti", "Ti", "Ti", "Ti", "Ti", "Ti", "Ti", "Ti", "Pd", "Pd", "Pd", "Pd", "Pd"], "cartesian_positions_angstrom": [[3.718, 6.204, -15.338], [2.71, 3.182, -15.333], [-3.333, 5.197, -15.332], [0.695, 7.211, -15.331], [-0.311, 4.19, -15.33], [1.705, 5.2, -13.62], [-0.313, 9.228, -13.618], [-2.326, 3.183, -13.618], [0.696, 2.175, -13.618], [-1.321, 6.204, -13.616], [-0.306, 4.19, -12.292], [0.698, 7.215, -12.288], [2.71, 3.189, -12.286], [3.714, 6.208, -12.282], [-3.332, 5.194, -12.282], [1.24, 6.294, -9.841], [-1.233, 1.26, -9.837], [1.238, 1.258, -9.837], [-1.233, 6.294, -9.834], [1.236, 8.806, -9.827], [1.24, 3.771, -9.837], [-1.233, 3.776, -9.834], [-1.239, 8.802, -9.838], [0.808, 6.296, -8.83], [-0.805, 6.299, -8.826], [0.811, 1.257, -8.826], [0.81, 3.778, -8.828], [0.801, 8.812, -8.821], [-0.803, 1.258, -8.818], [-0.802, 3.781, -8.824], [-0.813, 8.811, -8.827], [1.168, 5.038, -8.017], [-1.161, 5.039, -8.02], [1.164, 7.555, -8.016], [1.167, 2.52, -8.02], [-3.872, 5.036, -8.018], [-1.163, 2.523, -8.018], [3.872, 5.031, -8.019], [-1.164, 7.554, -8.018], [-2.516, 2.524, -7.207], [-2.517, 5.035, -7.212], [-2.516, 7.553, -7.209], [2.521, 5.035, -7.205], [0.001, 5.034, -7.03], [5.035, 5.033, -7.027], [0.002, 2.517, -7.027], [-0.001, 7.553, -7.026], [2.518, 6.297, -6.282], [-2.518, 3.778, -6.281], [-2.515, 6.293, -6.282], [2.52, 3.776, -6.279], [0.004, 6.293, -6.179], [-0.003, 3.776, -6.176], [-0.002, 8.81, -6.175], [-0.003, 1.26, -6.175], [1.271, 6.294, -5.337], [-3.763, 6.296, -5.337], [-1.27, 6.297, -5.338], [1.271, 3.777, -5.34], [3.763, 3.778, -5.337], [-3.762, 3.777, -5.342], [3.763, 6.296, -5.339], [-1.275, 3.777, -5.336], [-1.273, 5.037, -4.45], [1.273, 2.521, -4.448], [-3.764, 5.034, -4.448], [1.273, 5.035, -4.451], [1.272, 7.554, -4.449], [-1.273, 7.556, -4.449], [-1.272, 2.517, -4.448], [3.764, 5.038, -4.451], [0.0, 0.0, -3.561], [0.0, 2.518, -3.561], [-2.518, 2.518, -3.561], [-2.518, 5.036, -3.561], [2.518, 2.518, -3.561], [2.518, 5.036, -3.561], [0.0, 5.036, -3.561], [0.0, 7.553, -3.561], [0.0, 1.259, -2.67], [0.0, 3.777, -2.67], [-2.518, 3.777, -2.67], [-2.518, 6.294, -2.67], [2.518, 3.777, -2.67], [2.518, 6.294, -2.67], [0.0, 6.294, -2.67], [0.0, 8.812, -2.67], [-3.777, 3.777, -1.78], [1.259, 1.259, -1.78], [-1.259, 1.259, -1.78], [-1.259, 3.777, -1.78], [-1.259, 6.294, -1.78], [3.777, 3.777, -1.78], [1.259, 3.777, -1.78], [1.259, 6.294, -1.78], [-3.777, 5.036, -0.89], [1.259, 2.518, -0.89], [-1.259, 2.518, -0.89], [-1.259, 5.036, -0.89], [-1.259, 7.553, -0.89], [3.777, 5.036, -0.89], [1.259, 5.036, -0.89], [1.259, 7.553, -0.89], [-2.518, 2.518, 0.0], [-2.518, 5.036, 0.0], [0.0, 0.0, 0.0], [0.0, 2.518, 0.0], [0.0, 5.036, 0.0], [0.0, 7.553, 0.0], [2.518, 2.518, 0.0], [2.518, 5.036, 0.0], [-2.518, 3.777, 0.89], [-2.518, 6.294, 0.89], [0.0, 1.259, 0.89], [0.0, 3.777, 0.89], [0.0, 6.294, 0.89], [0.0, 8.812, 0.89], [2.518, 3.777, 0.89], [2.518, 6.294, 0.89], [-1.259, 1.259, 1.78], [-1.259, 3.777, 1.78], [-3.777, 3.777, 1.78], [1.259, 1.259, 1.78], [1.259, 3.777, 1.78], [1.259, 6.294, 1.78], [-1.259, 6.294, 1.78], [3.777, 3.777, 1.78], [-1.259, 2.518, 2.67], [-1.259, 5.036, 2.67], [-3.777, 5.036, 2.67], [1.259, 2.518, 2.67], [1.259, 5.036, 2.67], [1.259, 7.553, 2.67], [-1.259, 7.553, 2.67], [3.777, 5.036, 2.67], [0.0, 0.0, 3.561], [0.0, 2.518, 3.561], [-2.518, 2.518, 3.561], [-2.518, 5.036, 3.561], [2.518, 2.518, 3.561], [2.518, 5.036, 3.561], [0.0, 5.036, 3.561], [0.0, 7.553, 3.561], [-2.519, 3.776, 4.441], [-2.519, 6.296, 4.442], [2.515, 6.296, 4.443], [2.518, 3.775, 4.448], [-0.001, 8.814, 4.456], [-0.002, 6.293, 4.454], [0.001, 1.259, 4.452], [-0.005, 3.775, 4.454], [-3.762, 3.773, 5.34], [3.763, 3.776, 5.345], [-1.278, 3.774, 5.338], [1.268, 3.776, 5.343], [-1.275, 6.295, 5.337], [-3.763, 6.29, 5.337], [3.762, 6.292, 5.336], [1.271, 6.296, 5.336], [1.27, 2.511, 6.231], [-1.275, 2.516, 6.227], [1.272, 7.55, 6.228], [-3.764, 5.033, 6.226], [-1.273, 5.035, 6.225], [3.763, 5.037, 6.23], [-1.276, 7.55, 6.231], [1.271, 5.04, 6.228], [-0.004, 2.518, 7.07], [-0.002, 5.035, 7.066], [-0.0, 7.552, 7.068], [0.0, 10.07, 7.064], [2.515, 7.552, 7.17], [-2.519, 5.035, 7.166], [2.517, 5.033, 7.169], [2.516, 2.514, 7.172], [0.003, 6.292, 7.919], [-0.0, 1.257, 7.917], [0.001, 3.778, 7.917], [0.002, 8.815, 7.918], [-2.518, 6.291, 8.1], [2.515, 6.292, 8.098], [-2.517, 3.777, 8.096], [2.52, 3.776, 8.096], [1.163, 6.293, 8.911], [-1.166, 1.256, 8.91], [1.163, 1.257, 8.909], [-1.163, 6.292, 8.909], [1.164, 8.81, 8.91], [-1.163, 3.772, 8.905], [-1.164, 8.812, 8.908], [1.164, 3.778, 8.905], [-4.23, 5.035, 9.715], [4.23, 5.034, 9.719], [0.808, 7.551, 9.717], [-0.804, 5.03, 9.716], [0.809, 5.033, 9.718], [-0.808, 7.553, 9.718], [-0.809, 2.516, 9.718], [0.805, 2.518, 9.714], [3.802, 5.034, 10.732], [1.242, 7.552, 10.727], [1.24, 5.034, 10.726], [-1.239, 5.042, 10.724], [-3.807, 5.038, 10.734], [-1.243, 2.51, 10.726], [-1.242, 7.557, 10.728], [1.231, 2.514, 10.725], [2.678, 2.767, 13.1], [3.679, 5.795, 13.105], [-3.355, 4.79, 13.106], [0.673, 6.799, 13.116], [-0.337, 3.778, 13.119], [-0.342, 8.813, 14.435], [0.667, 1.761, 14.44], [1.677, 4.781, 14.441], [-2.353, 2.771, 14.442], [-1.348, 5.791, 14.441], [-0.339, 3.775, 16.15], [0.668, 6.798, 16.152], [2.682, 2.768, 16.155], [3.689, 5.788, 16.155], [-3.362, 4.783, 16.157], [-0.338, 8.811, 17.706], [-1.341, 5.791, 17.705], [-2.351, 2.77, 17.705], [1.674, 4.784, 17.705], [0.667, 1.766, 17.706], [0.669, 6.794, 19.27], [-0.339, 3.773, 19.27], [3.689, 5.787, 19.27], [2.682, 2.766, 19.27], [-3.36, 4.781, 19.27], [-0.339, 8.81, 20.926], [-1.345, 5.788, 20.927], [-2.353, 2.766, 20.927], [1.675, 4.781, 20.927], [0.669, 1.76, 20.926], [3.693, 5.792, 22.499], [2.686, 2.767, 22.499], [-3.358, 4.783, 22.499], [0.669, 6.8, 22.5], [-0.34, 3.775, 22.5]]}, "structure_relaxed_in_r2scan": {"lattice_angstrom": [[5.035, 5.035, 0.0], [-5.035, 5.035, 0.0], [-2.044, -1.416, 39.506]], "species": ["Ti", "Ti", "Ti", "Ti", "Ti", "Ti", "Ti", "Ti", "Ti", "Ti", "Pd", "Pd", "Pd", "Pd", "Pd", "H", "H", "H", "H", "H", "H", "H", "H", "C", "C", "C", "C", "C", "C", "C", "C", "C", "C", "C", "C", "C", "C", "C", "C", "C", "C", "C", "C", "C", "C", "C", "C", "C", "C", "C", "C", "C", "C", "C", "C", "C", "C", "C", "C", "C", "C", "C", "C", "C", "C", "C", "C", "C", "C", "C", "C", "C", "C", "C", "C", "C", "C", "C", "C", "C", "C", "C", "C", "C", "C", "C", "C", "C", "C", "C", "C", "C", "C", "C", "C", "C", "C", "C", "C", "C", "C", "C", "C", "C", "C", "C", "C", "C", "C", "C", "C", "C", "C", "C", "C", "C", "C", "C", "C", "C", "C", "C", "C", "C", "C", "C", "C", "C", "C", "C", "C", "C", "C", "C", "C", "C", "C", "C", "C", "C", "C", "C", "C", "C", "C", "C", "C", "C", "C", "C", "C", "C", "C", "C", "C", "C", "C", "C", "C", "C", "C", "C", "C", "C", "C", "C", "C", "C", "C", "C", "C", "C", "C", "C", "C", "C", "C", "C", "C", "C", "C", "C", "C", "C", "C", "C", "C", "C", "C", "C", "C", "C", "C", "C", "C", "C", "C", "C", "C", "H", "H", "H", "H", "H", "H", "H", "H", "Pd", "Pd", "Pd", "Pd", "Pd", "Ti", "Ti", "Ti", "Ti", "Ti", "Ti", "Ti", "Ti", "Ti", "Ti", "Pd", "Pd", "Pd", "Pd", "Pd", "Ti", "Ti", "Ti", "Ti", "Ti", "Ti", "Ti", "Ti", "Ti", "Ti", "Pd", "Pd", "Pd", "Pd", "Pd"], "cartesian_positions_angstrom": [[3.716, 6.199, -15.36], [2.709, 3.177, -15.367], [-3.333, 5.191, -15.365], [0.696, 7.205, -15.362], [-0.312, 4.183, -15.359], [1.703, 5.189, -13.68], [-0.312, 9.219, -13.687], [-2.327, 3.178, -13.678], [0.698, 2.169, -13.684], [-1.32, 6.2, -13.685], [-0.316, 4.183, -12.313], [0.701, 7.207, -12.313], [2.712, 3.176, -12.312], [3.712, 6.194, -12.309], [-3.33, 5.195, -12.312], [1.227, 6.291, -9.842], [-1.217, 1.253, -9.844], [1.236, 1.26, -9.842], [-1.228, 6.299, -9.837], [1.231, 8.81, -9.841], [1.23, 3.772, -9.838], [-1.239, 3.778, -9.844], [-1.224, 8.811, -9.845], [0.805, 6.29, -8.827], [-0.81, 6.295, -8.824], [0.816, 1.257, -8.826], [0.801, 3.773, -8.828], [0.811, 8.809, -8.825], [-0.799, 1.253, -8.823], [-0.817, 3.776, -8.829], [-0.803, 8.811, -8.83], [1.168, 5.031, -8.023], [-1.168, 5.036, -8.019], [1.168, 7.548, -8.022], [1.17, 2.519, -8.021], [-3.866, 5.032, -8.018], [-1.166, 2.513, -8.025], [3.866, 5.031, -8.024], [-1.168, 7.557, -8.024], [-2.515, 2.517, -7.217], [-2.516, 5.03, -7.211], [-2.515, 7.552, -7.216], [2.517, 5.032, -7.218], [0.002, 5.038, -7.027], [5.033, 5.034, -7.029], [0.0, 2.521, -7.03], [-0.002, 7.556, -7.029], [2.52, 6.291, -6.289], [-2.52, 3.772, -6.282], [-2.515, 6.293, -6.286], [2.517, 3.775, -6.289], [-0.0, 6.297, -6.178], [0.003, 3.779, -6.177], [-0.004, 8.813, -6.177], [-0.002, 1.26, -6.182], [1.274, 6.29, -5.342], [-3.765, 6.292, -5.341], [-1.27, 6.293, -5.334], [1.275, 3.773, -5.341], [3.759, 3.775, -5.34], [-3.767, 3.772, -5.338], [3.764, 6.291, -5.338], [-1.271, 3.773, -5.342], [-1.272, 5.029, -4.451], [1.273, 2.515, -4.451], [-3.764, 5.033, -4.452], [1.274, 5.031, -4.452], [1.273, 7.548, -4.451], [-1.273, 7.555, -4.45], [-1.273, 2.516, -4.452], [3.762, 5.032, -4.451], [0.0, 0.0, -3.561], [0.0, 2.518, -3.561], [-2.518, 2.518, -3.561], [-2.518, 5.036, -3.561], [2.518, 2.518, -3.561], [2.518, 5.036, -3.561], [0.0, 5.036, -3.561], [0.0, 7.553, -3.561], [0.0, 1.259, -2.67], [0.0, 3.777, -2.67], [-2.518, 3.777, -2.67], [-2.518, 6.294, -2.67], [2.518, 3.777, -2.67], [2.518, 6.294, -2.67], [0.0, 6.294, -2.67], [0.0, 8.812, -2.67], [-3.777, 3.777, -1.78], [1.259, 1.259, -1.78], [-1.259, 1.259, -1.78], [-1.259, 3.777, -1.78], [-1.259, 6.294, -1.78], [3.777, 3.777, -1.78], [1.259, 3.777, -1.78], [1.259, 6.294, -1.78], [-3.777, 5.036, -0.89], [1.259, 2.518, -0.89], [-1.259, 2.518, -0.89], [-1.259, 5.036, -0.89], [-1.259, 7.553, -0.89], [3.777, 5.036, -0.89], [1.259, 5.036, -0.89], [1.259, 7.553, -0.89], [-2.518, 2.518, 0.0], [-2.518, 5.036, 0.0], [0.0, 0.0, 0.0], [0.0, 2.518, 0.0], [0.0, 5.036, 0.0], [0.0, 7.553, 0.0], [2.518, 2.518, 0.0], [2.518, 5.036, 0.0], [-2.518, 3.777, 0.89], [-2.518, 6.294, 0.89], [0.0, 1.259, 0.89], [0.0, 3.777, 0.89], [0.0, 6.294, 0.89], [0.0, 8.812, 0.89], [2.518, 3.777, 0.89], [2.518, 6.294, 0.89], [-1.259, 1.259, 1.78], [-1.259, 3.777, 1.78], [-3.777, 3.777, 1.78], [1.259, 1.259, 1.78], [1.259, 3.777, 1.78], [1.259, 6.294, 1.78], [-1.259, 6.294, 1.78], [3.777, 3.777, 1.78], [-1.259, 2.518, 2.67], [-1.259, 5.036, 2.67], [-3.777, 5.036, 2.67], [1.259, 2.518, 2.67], [1.259, 5.036, 2.67], [1.259, 7.553, 2.67], [-1.259, 7.553, 2.67], [3.777, 5.036, 2.67], [0.0, 0.0, 3.561], [0.0, 2.518, 3.561], [-2.518, 2.518, 3.561], [-2.518, 5.036, 3.561], [2.518, 2.518, 3.561], [2.518, 5.036, 3.561], [0.0, 5.036, 3.561], [0.0, 7.553, 3.561], [-2.516, 3.776, 4.439], [-2.518, 6.295, 4.442], [2.516, 6.294, 4.442], [2.521, 3.776, 4.442], [-0.001, 8.812, 4.454], [0.002, 6.294, 4.454], [0.002, 1.26, 4.453], [0.001, 3.775, 4.452], [-3.758, 3.776, 5.336], [3.761, 3.781, 5.34], [-1.274, 3.779, 5.337], [1.276, 3.78, 5.339], [-1.274, 6.298, 5.339], [-3.76, 6.293, 5.339], [3.761, 6.294, 5.338], [1.274, 6.297, 5.34], [1.276, 2.517, 6.228], [-1.272, 2.52, 6.228], [1.275, 7.555, 6.23], [-3.761, 5.035, 6.229], [-1.276, 5.036, 6.228], [3.76, 5.036, 6.233], [-1.277, 7.558, 6.229], [1.274, 5.04, 6.231], [0.002, 2.521, 7.065], [-0.002, 5.034, 7.064], [-0.001, 7.554, 7.064], [0.001, 10.07, 7.065], [2.52, 7.559, 7.176], [-2.518, 5.038, 7.176], [2.516, 5.036, 7.178], [2.517, 2.521, 7.178], [-0.005, 6.293, 7.913], [-0.004, 1.26, 7.913], [-0.005, 3.778, 7.917], [-0.005, 8.813, 7.917], [-2.523, 6.296, 8.1], [2.51, 6.298, 8.096], [-2.523, 3.781, 8.103], [2.513, 3.779, 8.102], [1.164, 6.301, 8.906], [-1.177, 1.264, 8.906], [1.165, 1.261, 8.906], [-1.175, 6.293, 8.907], [1.164, 8.816, 8.914], [-1.174, 3.778, 8.91], [-1.176, 8.813, 8.909], [1.165, 3.778, 8.909], [-4.235, 5.042, 9.713], [4.224, 5.041, 9.707], [0.803, 7.554, 9.716], [-0.815, 5.035, 9.715], [0.801, 5.042, 9.706], [-0.813, 7.553, 9.71], [-0.806, 2.52, 9.71], [0.806, 2.518, 9.711], [3.802, 5.045, 10.726], [1.229, 7.56, 10.733], [1.221, 5.039, 10.719], [-1.239, 5.036, 10.728], [-3.813, 5.042, 10.733], [-1.231, 2.514, 10.724], [-1.238, 7.55, 10.725], [1.225, 2.517, 10.726], [2.678, 2.766, 13.128], [3.679, 5.784, 13.128], [-3.359, 4.79, 13.126], [0.675, 6.801, 13.13], [-0.347, 3.775, 13.133], [-0.343, 8.811, 14.504], [0.666, 1.762, 14.505], [1.672, 4.78, 14.501], [-2.355, 2.77, 14.498], [-1.349, 5.791, 14.502], [-0.342, 3.776, 16.179], [0.666, 6.797, 16.176], [2.68, 2.769, 16.182], [3.686, 5.79, 16.177], [-3.363, 4.782, 16.178], [-0.34, 8.811, 17.754], [-1.348, 5.79, 17.754], [-2.356, 2.768, 17.754], [1.672, 4.784, 17.754], [0.664, 1.76, 17.754], [0.665, 6.796, 19.329], [-0.342, 3.775, 19.329], [3.687, 5.789, 19.329], [2.679, 2.768, 19.329], [-3.362, 4.782, 19.329], [-0.341, 8.81, 20.99], [-1.349, 5.79, 20.99], [-2.356, 2.768, 20.99], [1.672, 4.782, 20.99], [0.666, 1.76, 20.99], [3.685, 5.79, 22.564], [2.681, 2.769, 22.564], [-3.361, 4.781, 22.564], [0.666, 6.795, 22.564], [-0.342, 3.776, 22.564]]}}], "notes_on_the_results": {"notes": ["the search could add or remove atoms at the chemical potentials given, as if from a reservoir, and the interface energy includes what that gained; had the two crystals been their only source, with pure elements left over, the same cells would give 2.10 J/m², or less if those elements reacted in turn"]}, "run_times": ["structure search with the learned potential PET-MAD (242 atoms): 1,255 s on 16 vCPUs (Intel Xeon).", "r²SCAN relaxation in our DFT code (242 atoms): 292 s on 16 vCPUs (Intel Xeon).", "r²SCAN single point in our DFT code (242 atoms): 1,043 s on 16 vCPUs (AMD EPYC)."]}